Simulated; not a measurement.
{"series": "Core levels after a step on bare TiN(100): HY dissociates at a bond to H", "what_changes": "the molecule HY", "about": "These values are gathered from the members' own records, and the series may have further members that aren't given here. A pair of members is compared in the methods that have both. The methods disagree on it if two put it in opposite orders, each by more than any stated margin, and it's otherwise too close to tell if one is within that margin. Signs are counted likewise. A percentage is null where the mean size is within the margin. Agreement between methods doesn't show that they're right.", "quantities": [{"quantity": "shift from the substrate's own line, of a surface atom that the species has changed, in eV", "methods_and_checks": ["Plane-wave PAW DFT in VASP 6.6.1, as the difference of total energies with and without a core hole, corrected on a surface for the hole's periodic images. Each functional takes the same structure, which r²SCAN+rVV10 in our DFT code relaxed, mostly from a learned potential's proposal. Each element's binding energies are tied to one measured line, so the functionals' agreement on their size shows little, and it's their changes between members that test them. The runs have a frozen core, and on our test molecules r²SCAN's 2p shifts of Al, Si, P and S were on average 6 to 7% larger than all-electron PySCF's, by up to 0.6 eV, and some metals' were off by as large a share or more. A small shift whose initial- and final-state parts nearly cancel can be off by a larger one. A member with unlike atoms of an element gives the sort that its note names. Unless the quantity names an element, that atom can be of another element from one member to the next, as the one that binds comes first. Outside metals each face has its own zero, its vacuum level, so a change of binding energy between faces includes that of their potentials, and spectra wouldn't show it as it stands. Members can differ in their site and coverage, and their own records have the known errors."], "members": [{"member": "H₂", "note": "2p3/2 of surface Ti bonded to H and 5 N; its sort is unchecked against measurements", "r²SCAN": 0.28, "RPBE": 0.18, "PBEsol": 0.12}, {"member": "H₂O", "note": "2p3/2 of surface Ti bonded to 5 N, and to O of the species; its sort is unchecked against measurements", "r²SCAN": 0.87, "RPBE": 0.76, "PBEsol": 0.74}, {"member": "H₂S", "note": "2p3/2 of surface Ti bonded to 5 N, and to S of the species; its sort is unchecked against measurements", "r²SCAN": 0.31, "RPBE": 0.25, "PBEsol": 0.24}, {"member": "MeOH", "note": "2p3/2 of surface Ti bonded to 5 N, and to O of the species; its own record has a doubt; its sort is unchecked against measurements", "r²SCAN": 0.87, "RPBE": 0.77, "PBEsol": 0.74}, {"member": "NH₃", "note": "2p3/2 of surface Ti bonded to 5 N, and to N of the species; its own record has a doubt; its sort is unchecked against measurements", "r²SCAN": 0.68, "RPBE": 0.57, "PBEsol": 0.54}, {"member": "N₂H₄", "note": "2p3/2 of surface Ti bonded to 5 N, and to N of the species; its own record has a doubt; its sort is unchecked against measurements", "r²SCAN": 0.27, "RPBE": 0.22, "PBEsol": 0.21}], "agreement": {"margin": 0.1, "all methods": {"on_each_member's_sign": {"agree": 6, "disagree": 0}, "on_each_pair's_order": {"agree": 11, "disagree": 0, "too_close_to_tell": 4}}, "RPBE against r²SCAN": {"on_each_member's_sign": {"agree": 6, "disagree": 0}, "on_each_pair's_order": {"agree": 11, "disagree": 0, "too_close_to_tell": 4}, "mean_difference": -0.0883, "mean_absolute_difference_as_percent_of_the_mean_size": 16.2, "mean_absolute_difference_in_changes_between_members_as_percent_of_their_mean_size": 8.8}, "PBEsol against r²SCAN": {"on_each_member's_sign": {"agree": 6, "disagree": 0}, "on_each_pair's_order": {"agree": 11, "disagree": 0, "too_close_to_tell": 4}, "mean_difference": -0.115, "mean_absolute_difference_as_percent_of_the_mean_size": 21.0, "mean_absolute_difference_in_changes_between_members_as_percent_of_their_mean_size": 13.8}}}, {"quantity": "O 1s binding energy from the Fermi level, in eV", "methods_and_checks": ["Plane-wave PAW DFT in VASP 6.6.1, as the difference of total energies with and without a core hole, corrected on a surface for the hole's periodic images. Each functional takes the same structure, which r²SCAN+rVV10 in our DFT code relaxed, mostly from a learned potential's proposal. Each element's binding energies are tied to one measured line, so the functionals' agreement on their size shows little, and it's their changes between members that test them. The runs have a frozen core, and on our test molecules r²SCAN's 2p shifts of Al, Si, P and S were on average 6 to 7% larger than all-electron PySCF's, by up to 0.6 eV, and some metals' were off by as large a share or more. A small shift whose initial- and final-state parts nearly cancel can be off by a larger one. A member with unlike atoms of an element gives the sort that its note names. Unless the quantity names an element, that atom can be of another element from one member to the next, as the one that binds comes first. Outside metals each face has its own zero, its vacuum level, so a change of binding energy between faces includes that of their potentials, and spectra wouldn't show it as it stands. Members can differ in their site and coverage, and their own records have the known errors."], "members": [{"member": "H₂O", "note": "1s of O in OH, bonded to H, and to Ti of the surface; its sort is unchecked against measurements", "r²SCAN": 530.71, "RPBE": 530.64, "PBEsol": 530.66}, {"member": "MeOH", "note": "1s of O in CH3O, bonded to C, and to Ti of the surface; its own record has a doubt; its sort is unchecked against measurements", "r²SCAN": 531.2, "RPBE": 531.14, "PBEsol": 531.22}], "agreement": {"margin": 0.1, "all methods": {"on_each_member's_sign": {"agree": 2, "disagree": 0}, "on_each_pair's_order": {"agree": 1, "disagree": 0}}, "RPBE against r²SCAN": {"on_each_member's_sign": {"agree": 2, "disagree": 0}, "on_each_pair's_order": {"agree": 1, "disagree": 0}, "mean_difference": -0.065, "mean_absolute_difference_as_percent_of_the_mean_size": 0.0, "mean_absolute_difference_in_changes_between_members_as_percent_of_their_mean_size": 2.0}, "PBEsol against r²SCAN": {"on_each_member's_sign": {"agree": 2, "disagree": 0}, "on_each_pair's_order": {"agree": 1, "disagree": 0}, "mean_difference": -0.015, "mean_absolute_difference_as_percent_of_the_mean_size": 0.0, "mean_absolute_difference_in_changes_between_members_as_percent_of_their_mean_size": 14.3}}}, {"quantity": "N 1s binding energy from the Fermi level, in eV", "methods_and_checks": ["Plane-wave PAW DFT in VASP 6.6.1, as the difference of total energies with and without a core hole, corrected on a surface for the hole's periodic images. Each functional takes the same structure, which r²SCAN+rVV10 in our DFT code relaxed, mostly from a learned potential's proposal. Each element's binding energies are tied to one measured line, so the functionals' agreement on their size shows little, and it's their changes between members that test them. The runs have a frozen core, and on our test molecules r²SCAN's 2p shifts of Al, Si, P and S were on average 6 to 7% larger than all-electron PySCF's, by up to 0.6 eV, and some metals' were off by as large a share or more. A small shift whose initial- and final-state parts nearly cancel can be off by a larger one. A member with unlike atoms of an element gives the sort that its note names. Unless the quantity names an element, that atom can be of another element from one member to the next, as the one that binds comes first. Outside metals each face has its own zero, its vacuum level, so a change of binding energy between faces includes that of their potentials, and spectra wouldn't show it as it stands. Members can differ in their site and coverage, and their own records have the known errors."], "members": [{"member": "NH₃", "note": "1s of N in NH2, bonded to 2 H, and to Ti of the surface; its own record has a doubt; its sort is unchecked against measurements", "r²SCAN": 397.38, "RPBE": 397.34, "PBEsol": 397.35}, {"member": "N₂H₄", "note": "1s of N in H3N2, bonded to H and N, and to Ti of the surface; its own record has a doubt; its sort is unchecked against measurements", "r²SCAN": 398.25, "RPBE": 398.18, "PBEsol": 398.26}], "agreement": {"margin": 0.1, "all methods": {"on_each_member's_sign": {"agree": 2, "disagree": 0}, "on_each_pair's_order": {"agree": 1, "disagree": 0}}, "RPBE against r²SCAN": {"on_each_member's_sign": {"agree": 2, "disagree": 0}, "on_each_pair's_order": {"agree": 1, "disagree": 0}, "mean_difference": -0.055, "mean_absolute_difference_as_percent_of_the_mean_size": 0.0, "mean_absolute_difference_in_changes_between_members_as_percent_of_their_mean_size": 3.4}, "PBEsol against r²SCAN": {"on_each_member's_sign": {"agree": 2, "disagree": 0}, "on_each_pair's_order": {"agree": 1, "disagree": 0}, "mean_difference": -0.01, "mean_absolute_difference_as_percent_of_the_mean_size": 0.0, "mean_absolute_difference_in_changes_between_members_as_percent_of_their_mean_size": 4.6}}}]}